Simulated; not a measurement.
{"formula": "K2NaBP2", "space_group": "C2/m", "property": "refractive index and optical absorption", "method": {"name": "r²SCAN+rVV10 by independent particles, moved to HSE06's gap, without excitons, local fields, phonons or spin–orbit coupling", "program": "dft", "known_error": "In our tests on 54 crystals with direct gaps over 1.2 eV, it missed the refractive index measured below the gap by 3% on average, while Abbe numbers were about a quarter too high, and absorption near the edge was often only half the measured."}, "notes": ["Local fields, which are strong in a molecule or a molecular ion, would lower the index most along its bonds, and can halve the birefringence.", "The onsets share the error of HSE06's gap. In our tests on 150 semiconductors to which it gave 1 to 4 eV, HSE06 missed the measured gap by 0.3 eV on average, and was up to about 1 eV too narrow in ionic ones.", "Coordinates of k are in the reciprocal axes of the conventional cell.", "The remaining notes are on the crystal's structure and ground state.", "The gap in r²SCAN+rVV10 is typically 20 to 30% too narrow, by our tests."], "values": {"refractive_index_at_long_wavelengths": 2.18, "electronic_permittivity": 4.74, "refractive_index_at_589_nm": 2.41, "refractive_index_at_589_nm_by_polarisation": {"along b": 2.03, "perpendicular to the ab plane": 2.48, "along a": 2.68}, "birefringence_at_long_wavelengths": 0.423, "birefringence_at_589_nm": 0.642, "abbe_number": null, "onset_of_direct_absorption_at_1_per_μm_eV": 2.9, "onset_above_band_gap_eV": 0.36, "onset_of_direct_absorption_at_10_per_μm_eV": 3.07, "direct_absorption_at_589_nm_per_μm": 0, "efficiency_of_an_ideal_solar_cell_0.5_μm_thick_by_direct_absorption_percent": 6.1}, "structure": {"cell": {"a": 12.406, "b": 4.959, "c": 12.019, "beta": 120.44}, "sites": [["K", "4i", 0.3234, 0, 0.4086], ["K", "4i", 0.4844, 0, 0.8227], ["Na", "4i", 0.2022, 0, 0.8669], ["B", "2a", 0, 0, 0], ["B", "2c", 0, 0, 0.5], ["P", "4i", 0.0323, 0, 0.3722], ["P", "4i", 0.1654, 0, 0.0896]], "relaxed_in": "r²SCAN+rVV10", "starting_structure": "a measured one from the Crystallography Open Database"}, "ground_state": {"method": "r²SCAN+rVV10", "program": "dft", "energy_above_hull_meV_per_atom": 0, "magnetic_order": "none"}, "notes_on_the_results": {"notes": ["Every transition is moved up by 0.41 eV, which makes the least direct gap 2.69 eV, as in HSE06. The band gap in HSE06 is 2.54 eV, and without phonons nothing is absorbed between the two.", "The transition across r²SCAN+rVV10's least direct gap, at a point near k = (0.59, 0, 0.09), is weak: its Kane energy 2|p|²/m is 0.03 eV, as a mean over polarisations. The first transition at that point whose mean Kane energy is 1 eV or more lies 0.70 eV higher.", "Some polarisation reaches 1 per μm at 2.75 eV, and at 2.94 eV all of them do, a spread of 0.19 eV. The first polarisation lies along b and the last at 18° from a, 90° apart. In between, the strongest absorption falls back to 1.7 per μm, at 2.92 eV.", "Up to 10 eV, the mean ε₂, smoothed, has peaks of 9.4 at 3.7 eV and 4.9 at 7.2 eV.", "The mean index rises by 0.2605 from 656 to 486 nm, for an Abbe number of 5.4, which doesn't count, since the crystal absorbs at or near those wavelengths.", "Sunlight (AM1.5G) offers 5.7 mA/cm² above the band gap of 2.54 eV, of which a film 500 nm thick on a mirror, with no reflection at its front, absorbs 3.0 by direct transitions. With only the radiative loss of a perfect absorber with that gap, a film's efficiency would be 6.1%."]}, "run_times": {"this_property": ["HSE06 single point with band energies (12 atoms, 30 k-points, bands at 6 k-points): 23 s on 16 vCPUs (AMD EPYC).", "r²SCAN+rVV10 single point with independent-particle optics, 2 runs (12 atoms, 72 k-points): 38 s (1 k-point for the optics, 22 empty bands) and 6.2 min (58 empty bands) on 4 vCPUs (AMD EPYC).", "Together these used 34 vCPU-minutes."]}}